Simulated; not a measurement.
{"capacitor": "A film of wurtzite AlN (0001), 8 cation planes thick, at the polar bulk's lattice, between Co(0001) electrodes", "model": "It's a periodic stack at 0 K, which starts as one domain with abrupt, coherent interfaces, though the search may move their outermost anions. One slab of the electrode joins the film's top to the next image's bottom, which shorts the capacitor. The cell's area is 58.3 Å², each plane has 7 of the film's cations, and the electrodes are strained onto it. Unless a change is named, the film starts stoichiometric, in whole bilayers. Polarisation is counted from the flat, layered form's, so it points to the metal-polar face.", "method": "Plane-wave PAW DFT in VASP 6.6.1 at 520 eV, with 4 irreducible k-points, Gaussian smearing of 0.15 eV and collinear spin. For each face the learned potential PET-MAD proposed structures, from a basin-hopping search of the registry and the outermost atoms' places, at one orientation of the electrode. Where it found several low ones, they were ranked by three DFT steps each, in a film of 6 cation planes whose middle was held as in the bulk. The whole stack's atoms and its third cell vector were then relaxed in r²SCAN+rVV10, with PET-MAD proposing the steps. Every other method is a single point on that structure. A barrier is the distance from the Fermi level to the film's band edge, extrapolated to its outermost cations along the straight line of the electrostatic potential at its middle's atoms, whose slope is the field. In a polar (001) fluorite that line is fitted with a tail from each face, which falls to 31% a plane, so its field is the one that the middle would have without the faces' distortions. r²SCAN+rVV10's edges are those of a crystal that repeats the film's middle, on a Γ-centred mesh and without spin–orbit coupling. Each other method's edges are those, moved by its difference from r²SCAN+rVV10 in the bulk. r²SCAN+rVV10, PBEsol, LDA and RPBE, whose gaps are too small, are each self-consistent in the whole stack. The values with HSE06's edges keep r²SCAN+rVV10's potential and Fermi level in the stack. The polarisation is the Berry phase of the crystal that repeats the middle, and the displacement field adds the electrons' response to the film's field, by PBEsol's optical permittivity. A layer's offset is null where it lacks a fifth or more of the bulk's anions. A contact is a pair within 1.2 times the sum of its covalent radii, and isn't a bond where anions lie between two metals.", "known_errors": "These ideal interfaces miss our marks against measured ones, which are rough, oxidised and full of defects. Our 52 barriers with HSE06's edges are a mean of 0.6 eV (28%) off, counting three that we couldn't calculate as wholly wrong, and their changes between electrodes 0.47 eV (94%), with 71% of signs right. In GaN the Fermi level always came out too near the valence band, by up to 1.2 eV. In our own tests, HSE06 in the whole stack differed from its edges alone by a mean of 0.15 eV, and by up to 0.7 (25%). An electrode twice as thick moved two stacks' barriers by up to 0.07 eV (3%), and Quantum ESPRESSO matched VASP's PBEsol barriers to a mean of 0.01 eV (under 1%). The barriers' changes on switching also miss our mark. Eight are a mean of 0.7 eV (130%) from measured ones, which is worse than guessing no change. SrRuO₃'s screening length on BaTiO₃ is 2.1 and 3.4 times two measured ones. An electrode twice as thick moved two stacks' changes by 0.05 eV (14 and 10%). Faces of nearly the same energy can have very different barriers, and the search can miss a lower one. Between HfO₂, Hf₀.₅Zr₀.₅O₂ and ZrO₂ on one electrode, beyond the usual shift between those films, 30% of the barriers differed by over 0.25 eV (14% of their mean), and the worst by 2.5 eV, which can reverse the change on switching. So such a difference may come from the face that was found, and not from the film or electrode.", "numerical_checks": "The relaxation took 5 DFT points, and left a largest force of 0.018 eV/Å. A finer k-mesh moves PBEsol's barriers by up to 0.002 eV (0.1% of its gap), and the voltage across the film from 0.093 to 0.088 V (by 5%).", "doubts": ["Some of these results are doubtful; see the notes after them."], "the_film's_bulk": {"lattice": "stress-free", "atoms_in_its_cell": 4, "that_cell's_r²SCAN+rVV10_edges_A": [3.101, 3.101, 4.968], "angles_deg": [90.0, 90.0, 120.0], "gaps_eV": {"r²SCAN+rVV10": 4.93, "PBEsol": 4.22, "LDA": 4.32, "RPBE": 4.34, "TASK": 6.01, "HSE06": 5.67}, "the_polar_phase's_r²SCAN+rVV10_polarisation_across_the_film_uC_per_cm2": 135.2, "its_PBEsol_optical_permittivity": 4.7}, "the_electrodes": {"crystal": "hcp Co", "face": "Co(0001)", "r²SCAN+rVV10_bulk_a_b_c_A": [2.466, 2.466, 4.002], "principal_strains_to_fit_the_film_percent": [-4.0, -4.0], "atomic_planes": 6, "atoms_in_its_first_plane": {"Co": 12}}, "on_switching": {"about": "The downward state is the upward one inverted. Each polarity has its own lowest interfaces, so these include any change in their bonding or registry, which a real electrode may not follow. The effective screening length is ε₀ times the barrier's change over the displacement field's, and is negative where that bonding outweighs the imperfect screening.", "either_electrode": {"electron_barrier_with_the_polarisation_pointing_away_less_towards_it_eV": {"r²SCAN+rVV10": -0.15, "PBEsol": -0.09, "LDA": -0.08, "RPBE": -0.11, "the_methods_agree_in_sign": "yes", "PBEsol_on_a_finer_k-mesh": -0.09}, "r²SCAN+rVV10_effective_screening_length_A": -0.005}}, "polarised_upwards": {"outcome": "It stays polar, with 100% of the bulk's polarisation across its middle.", "between_the_outermost_cation_planes_A": 17.45, "barriers_at_the_bottom_and_top_eV": {"HSE06's edges on r²SCAN+rVV10's line-up": {"for_electrons": [2.95, 3.1], "for_holes": [2.72, 2.57]}, "r²SCAN+rVV10": {"for_electrons": [2.86, 3.01], "for_holes": [2.07, 1.92]}, "PBEsol": {"for_electrons": [2.44, 2.53], "for_holes": [1.78, 1.69]}, "LDA": {"for_electrons": [2.56, 2.63], "for_holes": [1.76, 1.69]}, "RPBE": {"for_electrons": [2.49, 2.61], "for_holes": [1.85, 1.73]}, "PBEsol_on_a_finer_k-mesh": {"for_electrons": [2.44, 2.53], "for_holes": [1.78, 1.69]}}, "upward_field_in_the_film_MV_per_cm": {"r²SCAN+rVV10": 0.9, "PBEsol": 0.5, "LDA": 0.4, "RPBE": 0.7}, "r²SCAN+rVV10_in_the_middle": {"upward_polarisation_of_its_structure_at_no_field_uC_per_cm2": 135.7, "upward_displacement_field_uC_per_cm2": 136.0, "strain_across_the_film_percent": 0.1}, "r²SCAN+rVV10_cation_planes_from_the_bottom": {"height_A": [0.0, 2.48, 4.97, 7.45, 9.94, 12.43, 14.92, 17.45], "cations'_offset_above_their_layer's_anions_A": [0.57, 0.59, 0.59, 0.59, 0.59, 0.59, 0.59, 0.63], "that_offset_in_the_bulk_A": [0.59, 0.59, 0.59, 0.59, 0.59, 0.59, 0.59, 0.59], "states_at_the_Fermi_level_per_eV_and_cation": [0.0074, 0.00073, 7.3e-05, 1.2e-05, 5.2e-05, 0.00041, 0.0038, 0.017], "cations'_mean_Bader_charge_e": [2.4, 2.4, 2.4, 2.4, 2.4, 2.4, 2.4, 2.3]}, "r²SCAN+rVV10_interfaces": {"bottom": {"outermost_cations_to_the_electrode's_first_plane_A": 2.51, "that_plane's_buckling_A": 0.2, "outermost_non-metals'_heights_beyond_those_cations_A": {"N": [0.47, 0.47, 0.47, 0.62, 0.63, 0.63, 0.7]}, "contacts_from_the_film_to_the_electrode": [{"pair": "N–Co", "per_nm2": 20.6, "shortest_and_mean_A": [2.01, 2.19]}, {"pair": "Al–Co", "per_nm2": 20.6, "shortest_and_mean_A": [2.67, 2.77]}], "Bader_charge_of_the_electrode's_nearer_half_e_per_nm2": 3.44, "outermost_non-metals'_mean_Bader_charges_e": {"N": -2.12}, "mean_moment_in_the_electrode's_first_plane_muB": 1.83, "search": "Of 192 structures relaxed on PET-MAD, no other was distinct and low enough to try in DFT."}, "top": {"outermost_cations_to_the_electrode's_first_plane_A": 2.39, "that_plane's_buckling_A": 0.24, "outermost_non-metals'_heights_beyond_those_cations_A": {"N": [-0.63, -0.63, -0.63, -0.63, -0.63, -0.63, -0.63]}, "contacts_from_the_film_to_the_electrode": [{"pair": "Al–Co", "per_nm2": 29.2, "shortest_and_mean_A": [2.48, 2.74]}], "Bader_charge_of_the_electrode's_nearer_half_e_per_nm2": -5.67, "outermost_non-metals'_mean_Bader_charges_e": {"N": -2.39}, "mean_moment_in_the_electrode's_first_plane_muB": 1.72, "search": "PET-MAD relaxed 192 structures, and DFT tried 4. In J/m² over the chosen one they had 0.00, 0.00, 0.49, 0.84 in r²SCAN+rVV10, roughly, and 0.00, 0.00, 0.47, 0.55 on PET-MAD."}}, "r²SCAN+rVV10_structure": {"formula": "N56Al56Co72", "cell_A": [[-1.55, 8.056, 0.0], [-7.752, 2.685, 0.0], [-3.602, -0.891, 32.579]], "only_these_atoms_are_printed": "those from 0.7 Å inside the outermost cations' planes to 3.7 Å outside", "atoms_x_y_z_A": "Co -7.17 2.69 -2.63; Co -6.48 4.88 -2.62; Co -4.93 3.19 -2.62; Co -7.18 8.94 -2.56; Co -1.06 1.76 -2.56; Co -4.14 5.42 -2.55; Co -3.39 1.37 -2.43; Co -1.74 5.86 -2.43; Co -8.00 6.65 -2.43; Co -2.63 3.62 -2.43; Co -3.31 7.64 -2.42; Co -5.68 7.12 -2.42; N -6.19 3.59 -0.70; N -1.56 0.90 -0.63; N -6.19 8.94 -0.63; N -4.64 6.28 -0.62; N -7.74 6.27 -0.47; N -3.10 3.58 -0.47; N -1.55 6.28 -0.47; Al -4.65 2.68 -0.01; Al -6.18 5.37 -0.01; Al -7.75 2.70 -0.01; Al -7.75 8.06 0.01; Al -1.54 2.69 0.01; Al -3.10 5.38 0.01; Al -4.64 8.06 0.01; N -6.20 5.37 16.81; N -7.75 2.69 16.81; N -3.10 5.37 16.81; N -4.64 2.69 16.82; N -7.75 8.06 16.82; N -1.54 2.69 16.82; N -4.65 8.06 16.82; Al -3.09 3.58 17.43; Al -4.65 6.26 17.43; Al -1.55 6.28 17.43; Al -6.20 3.58 17.45; Al -7.75 6.27 17.45; Al -1.55 0.90 17.45; Al -6.20 8.95 17.47; Co -3.09 5.37 19.71; Co -1.53 3.57 19.80; Co -5.42 4.92 19.80; Co -2.31 7.62 19.80; Co -7.74 4.47 19.82; Co -3.87 3.11 19.84; Co -8.49 8.50 19.84; Co -4.65 7.18 19.84; Co -6.95 6.72 19.86; Co -2.32 1.34 19.87; Co -6.18 2.67 19.87; Co -6.18 8.95 19.95"}}, "notes_on_the_results": {"doubts": ["In this stack, the bottom electrode's plane 1, counted from the film, slid over the next by 1.4 Å, out of its crystal's stacking.", "In this stack, the top electrode's plane 1, counted from the film, slid over the next by 1.4 Å, out of its crystal's stacking."]}, "run_times": ["r²SCAN+rVV10 relaxation of the film's bulk crystal in VASP (4 atoms): 126 s on 32 vCPUs (AMD EPYC).", "r²SCAN+rVV10, PBEsol, LDA, RPBE, TASK band edges of the film's bulk crystal in VASP (4 atoms): 22 s on 32 vCPUs (AMD EPYC).", "HSE06 band edges of the film's bulk crystal in VASP (4 atoms): 49 s on 32 vCPUs (AMD EPYC).", "r²SCAN+rVV10 Berry phases and PBEsol optical permittivity of the film's bulk crystal in VASP (4 atoms): 206 s on 32 vCPUs (Intel Xeon).", "r²SCAN+rVV10 relaxation of an electrode's bulk crystal in VASP (2 atoms): 324 s on 16 vCPUs (AMD EPYC).", "search for an interface's structure with the learned potential PET-MAD, 2 runs (128 atoms): 667 to 707 s each on 32 vCPUs (AMD EPYC).", "first relaxation of a capacitor with the learned potential PET-MAD, 5 runs (156 to 184 atoms): 14 to 33 s each on 8 vCPUs (AMD EPYC, Intel Xeon).", "r²SCAN+rVV10 relaxation of a capacitor in VASP, with steps from PET-MAD, 5 runs (156 to 184 atoms): 9,259 to 13,436 s each on 32 vCPUs (AMD EPYC, Intel Xeon).", "r²SCAN+rVV10 single point of a capacitor in VASP, with Bader charges by critic2 (184 atoms): 4,647 s on 32 vCPUs (AMD EPYC).", "PBEsol, LDA, RPBE single points of a capacitor in VASP (184 atoms): 6,042 s on 32 vCPUs (AMD EPYC).", "PBEsol single point of a capacitor in VASP (184 atoms): 5,144 s on 32 vCPUs (AMD EPYC).", "single points of a capacitor in VASP, with no result: 4,602 s on 32 vCPUs (Intel Xeon).", "r²SCAN+rVV10 band edges and Berry phase of a crystal that repeats the film's middle in VASP (4 atoms): 33 s on 32 vCPUs (AMD EPYC)."]}